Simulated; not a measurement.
{"formula": "CaSc2MgAu4", "space_group": "R-3m", "property": "relaxed structure and formation energy", "method": {"name": "r²SCAN", "program": "our DFT code", "known_error": "On alloys and other crystals with few anions or none in our tests, it missed measured formation enthalpies by 0.05 eV per atom and volumes by 1.5% on average. Its competing phases and elements may have used any of our builds. Put on one zero, their energies agreed within 0.13 meV per atom in nine of ten, but about one magnetic run in fifty ended in another state."}, "notes": ["A learned potential took the relaxation's first steps, and DFT finished it. No distortion of lower symmetry was looked for, except any that an order of spins or orbitals brings, so the crystal may be unstable against one.", "The values with spin–orbit coupling rest on a further run, with no atom moved. All the others leave it out. In our tests on six compounds, our DFT code and VASP differed by 0.01 eV per atom on average in the coupling's effect on the formation energy.", "The hull is built from a list of measured and predicted phases of these elements, in the same method. Most of those were relaxed by a learned potential and then loosely by DFT, which in a few left the potential's cell as it was.", "In our tests the cohesive energies of 22 transition metals missed by 0.4 eV per atom on average, and a compound carries its elements' errors in proportion.", "The states at the Fermi level are averaged over about 0.1 eV.", "A label such as Au1 counts that element's sites, in the structure's order.", "Our list of phases has no other structure of this formula, so none was compared."], "structure": {"cell": {"a": 4.752, "c": 24.378}, "sites": [["Ca", "3a", 0, 0, 0], ["Sc", "6c", 0, 0, 0.245], ["Mg", "3b", 0, 0, 0.5], ["Au", "6c", 0, 0, 0.1269], ["Au", "6c", 0, 0, 0.3872]], "relaxed_in": "r²SCAN", "before_relaxation": {"source": "a calculated one from the Alexandria database", "space_group": "R-3m", "cell": {"a": 4.815, "c": 24.173}, "sites": [["Ca", "3a", 0, 0, 0], ["Sc", "6c", 0, 0, 0.2459], ["Mg", "3b", 0, 0, 0.5], ["Au", "6c", 0, 0, 0.1268], ["Au", "6c", 0, 0, 0.3837]]}}, "values": {"formation_energy_eV_per_atom": -0.77, "energy_above_hull_meV_per_atom": 50, "cohesive_energy_eV_per_atom": 3.96, "band_gap_eV": 0.0, "states_at_fermi_level_per_eV_per_atom": 0.54, "unenhanced_sommerfeld_coefficient_mJ_per_K2_per_mol_of_atoms": 1.28, "density_g_per_cm3": 9.84, "volume_Å3_per_atom": 19.87, "magnetic_order": "none", "formation_energy_with_spin_orbit_eV_per_atom": -0.795, "band_gap_with_spin_orbit_eV": 0.0, "states_at_fermi_level_with_spin_orbit_per_eV_per_atom": 0.6, "dimensions_of_bonding": 3, "is_polar": false, "nearest_neighbours_Å": {"Mg–Au": 2.75, "Sc–Au": 2.87, "Ca–Au": 3.04}, "neighbours": {"Ca": "8 Au (6 at 3.04 and 2 at 3.09 Å) and 6 Sc at 3.49 Å", "Sc": "8 Au (7 at 2.87 to 2.90 and 1 at 3.47 Å), 3 Mg at 3.34 Å and 3 Ca at 3.49 Å", "Mg": "8 Au (2 at 2.75 and 6 at 2.91 Å) and 6 Sc at 3.34 Å", "Au1": "4 Sc (1 at 2.88 and 3 at 2.90 Å), 3 Mg at 2.91 Å, 1 Ca at 3.09 Å and 6 Au (3 at 3.27 and 3 at 3.36 Å)", "Au2": "1 Mg at 2.75 Å, 4 Sc (3 at 2.87 and 1 at 3.47 Å), 3 Ca at 3.04 Å and 3 Au at 3.27 Å"}, "lowest_mixture_of_other_formulas": [{"formula": "Sc3MgAu4", "space_group": "R-3m", "share_of_atoms": 0.5, "formation_energy_eV_per_atom": -0.823, "structure_is_from": "Alexandria"}, {"formula": "ScMgAu2", "space_group": "Fm-3m", "share_of_atoms": 0.25, "formation_energy_eV_per_atom": -0.781, "structure_is_from": "the Materials Project"}, {"formula": "CaAu", "space_group": "P2_1/m", "share_of_atoms": 0.25, "formation_energy_eV_per_atom": -0.853, "structure_is_by_analogy": true}], "energy_above_that_mixture_meV_per_atom": 50}, "notes_on_the_results": {"notes": ["The formation energy is relative to fcc Ca, hcp Sc (ferromagnetic in r²SCAN, unlike the real metal; the moments lower that metal by about 40 meV per Sc atom), hcp Mg and fcc Au.", "No lower state came from starting with parallel or opposed spins."]}, "run_times": {"relaxation_and_ground_state": ["The learned potential PET-MAD, first guess at the structure, which DFT may not use (8 atoms): 13 s on 4 vCPUs (AMD EPYC).", "Our DFT code, r²SCAN single point, 8 runs (8 atoms): from 8 s (64 k-points, spin-polarised) to 17 s (242 k-points, spin-polarised, light settings) on 4 vCPUs (AMD EPYC), summing to 98 s.", "Our DFT code, r²SCAN single point, 4 runs (16 atoms, spin-polarised, light settings): from 9 s (121 k-points) to 18 s (128 k-points) on 16 vCPUs (AMD EPYC), summing to 54 s.", "Our DFT code, r²SCAN relaxation (8 atoms, 256 k-points, 6 steps): 18 s on 4 vCPUs (AMD EPYC).", "Our DFT code, r²SCAN relaxation (8 atoms, 578 k-points, 5 steps): 12 s on 16 vCPUs (AMD EPYC).", "Our DFT code, r²SCAN single point with band energies (8 atoms, 256 k-points, bands at 154 k-points): 11 s on 16 vCPUs (AMD EPYC).", "Our DFT code, r²SCAN single point with density of states (8 atoms, 108 k-points, 864-point k-mesh for the density of states): 19 s on 4 vCPUs (AMD EPYC).", "Our DFT code, r²SCAN+SOC single point with density of states (8 atoms, 108 k-points, 864-point k-mesh for the density of states): 18 s on 16 vCPUs (AMD EPYC).", "Together these used 35 vCPU-minutes."]}}